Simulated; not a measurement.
{"formula": "Sr2ZnTeS5", "space_group": "Cmc2_1", "property": "spin–orbit splittings at the band edges", "method": {"name": "r²SCAN with spin–orbit coupling", "program": "dft", "known_error": "In our tests on 11 semiconductors with no atom heavier than tellurium, r²SCAN's split-off energies were typically 5% under the measured ones (in Carrier and Wei, arXiv:cond-mat/0403409), while its gaps are usually too narrow, and its spin splittings have had only one test against measurement (Sakano et al., arXiv:1205.3005)."}, "notes": ["The bands, and so the gap, were made self-consistent with spin–orbit coupling, with no atom moved.", "Coordinates of k are in the reciprocal axes of the conventional cell."], "caution": "The crystal's structure or ground state is in some doubt; see the notes after the results.", "values": {"r²SCAN_gap_without_the_coupling_eV": 0.75, "r²SCAN_gap_with_the_coupling_eV": 0.69, "valence_top_at": "near k = (0.27, 0.98, 0)", "conduction_bottom_at": "near k = (0, 0.83, 0)", "valence_spin_splitting_meV": 3, "conduction_spin_splitting_meV": 10, "conduction_spin_splitting_coefficient_α_eV_Å": 0.38}, "structure": {"cell": {"a": 3.979, "b": 17.471, "c": 12.392}, "sites": [["Sr", "4a", 0, 0.097, 0], ["Sr", "4a", 0, 0.1228, 0.3706], ["Zn", "4a", 0, 0.4418, 0.227], ["Te", "4a", 0, 0.2192, 0.6524], ["S", "4a", 0, 0.056, 0.6275], ["S", "4a", 0, 0.2717, 1.0027], ["S", "4a", 0, 0.3004, 0.2953], ["S", "4a", 0, 0.3601, 0.6782], ["S", "4a", 0, 0.499, 0.3913]], "relaxed_in": "r²SCAN", "starting_structure": "a calculated one from the Alexandria database"}, "ground_state": {"method": "r²SCAN", "program": "dft", "energy_above_hull_meV_per_atom": 52, "magnetic_order": "none"}, "notes_on_the_results": {"notes": ["Without the coupling, neither edge is a threefold level that lies clear of the other bands, so no split-off energy is given.", "Spins at the valence edge: the band's two branches lie 3.1 meV apart. The edge is a valley away from the k-points at which time reversal makes them meet, so it has no linear coefficient.", "Spins at the conduction edge: the band's two branches lie 10 meV apart. The edge lies 0.060 Å⁻¹ from the zone-boundary point k = (0, 1, 0), where time reversal makes them meet, and 3.2 meV lower than the band there. Near that point they part by 2αk, with a linear coefficient α of 0.38 eV Å along [1 0 0], 0.10 along [0 1 0], and next to nothing at right angles to both. The edge's offset is partly in a direction with less splitting, and parts the levels only as 0.015 Å⁻¹ would at the largest α. The spins keep mostly to one axis, along [0 1 0]. Their component along it makes up 94% of their squared length, with each direction of k weighted by its splitting squared. Rashba's pattern makes up 73% of the spins' squared length, with the same weights.", "The remaining notes are on the crystal's structure and ground state.", "Without spin–orbit coupling, a narrow gap in r²SCAN of a compound of Sb, Te, Hg or Tl can be too wide as well as too narrow."]}, "run_times": {"this_property": ["r²SCAN+SOC single point with band energies (18 atoms, 40 k-points, with a search for the band edges over many further k-points): 1.9 min on 16 vCPUs (AMD EPYC)."]}}